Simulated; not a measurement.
{"series": "On InF₃(01-12), one In atom takes one OH after another", "what_changes": "their number", "about": "These values are gathered from the members' own records, and the series may have further members that aren't given here. A pair of members is compared in the methods that have both. The methods disagree on it if two put it in opposite orders, each by more than any stated margin, and it's otherwise too close to tell if one is within that margin. Signs are counted likewise. A percentage is null where the mean size is within the margin. Agreement between methods doesn't show that they're right.", "quantities": [{"quantity": "the energy to take up the last ligand from its acid, in eV", "methods_and_checks": ["A model of a step in thermal atomic layer etching. Materials and reagents are varied systematically, so this pair needn't be a known or workable etch. Each value is the energy of its equation's right side less the left, so a large positive one is a very unfavourable step. What isn't in square brackets is a gas. Each gas is the one written molecule, though some would condense or form dimers, as those of Al and Ga do strongly. Plane-wave PAW DFT, with no zero-point terms. Learned potentials proposed the structures, r²SCAN+rVV10 converged them, and any other method is a single point on those. RPBE has no dispersion term, so can put a state that dispersion binds, as it does a large adsorbed molecule, far too high. This sort missed our check against the temperatures at which chlorosilanes and TiCl₄ begin to etch fluoride powders, which tests only an order. Over 17 cases, the energy of an atom's whole removal from one flat face in r²SCAN+rVV10 put 28 of 38 like pairs (74%) in the measured order, where the mark was 75% and chance gives 50%. Those cases rest on seven slabs, and no other ligand or sort of surface was tested. With two or more ligands on the atom, one search alone can miss a far lower form. "], "members": [{"member": "1", "note": "[surface] + H₂O → [In with 1 OH] + HF. With 1 OH, 1 OH lies under the surface, and no way there was calculated. So that state's energy isn't that of binding on top.", "r²SCAN+rVV10": 0.1, "HSE06-D3(BJ)": 0.06, "rev-vdW-DF2": 0.06, "RPBE": 0.3, "ωB97M-V": 0.06}, {"member": "2", "note": "[In with 1 OH] + H₂O → [In with 2 OH] + HF. With 1 OH, 1 OH lies under the surface, and no way there was calculated. So that state's energy isn't that of binding on top. With 2 OH, 1 OH lies under the surface, and no way there was calculated. So that state's energy isn't that of binding on top.", "r²SCAN+rVV10": 0.15, "HSE06-D3(BJ)": 0.13, "rev-vdW-DF2": 0.1, "RPBE": 0.26, "ωB97M-V": 0.14}, {"member": "3", "note": "[In with 2 OH] + H₂O → [In with 3 OH] + HF. With 2 OH, 1 OH lies under the surface, and no way there was calculated. So that state's energy isn't that of binding on top. With 3 OH, 1 OH lies under the surface, and no way there was calculated. So that state's energy isn't that of binding on top.", "r²SCAN+rVV10": 0.12, "HSE06-D3(BJ)": 0.06, "rev-vdW-DF2": 0.05, "RPBE": 0.17, "ωB97M-V": 0.1}], "agreement": {"margin": 0.03, "all methods but RPBE": {"on_each_member's_sign": {"agree": 3, "disagree": 0}, "on_each_pair's_order": {"agree": 1, "disagree": 0, "too_close_to_tell": 2}}, "all methods": {"on_each_member's_sign": {"agree": 3, "disagree": 0}, "on_each_pair's_order": {"agree": 0, "disagree": 2, "too_close_to_tell": 1}}, "HSE06-D3(BJ) against r²SCAN+rVV10": {"on_each_member's_sign": {"agree": 3, "disagree": 0}, "on_each_pair's_order": {"agree": 1, "disagree": 0, "too_close_to_tell": 2}, "mean_difference": -0.04, "mean_absolute_difference_as_percent_of_the_mean_size": 32.4, "mean_absolute_difference_in_changes_between_members_as_percent_of_their_mean_size": 80.0}, "rev-vdW-DF2 against r²SCAN+rVV10": {"on_each_member's_sign": {"agree": 3, "disagree": 0}, "on_each_pair's_order": {"agree": 1, "disagree": 0, "too_close_to_tell": 2}, "mean_difference": -0.0533, "mean_absolute_difference_as_percent_of_the_mean_size": 43.2, "mean_absolute_difference_in_changes_between_members_as_percent_of_their_mean_size": 60.0}, "ωB97M-V against r²SCAN+rVV10": {"on_each_member's_sign": {"agree": 3, "disagree": 0}, "on_each_pair's_order": {"agree": 1, "disagree": 0, "too_close_to_tell": 2}, "mean_difference": -0.0233, "mean_absolute_difference_as_percent_of_the_mean_size": 18.9, "mean_absolute_difference_in_changes_between_members_as_percent_of_their_mean_size": 60.0}, "RPBE against r²SCAN+rVV10": {"on_each_member's_sign": {"agree": 3, "disagree": 0}, "on_each_pair's_order": {"agree": 0, "disagree": 1, "too_close_to_tell": 2}, "mean_difference": 0.12, "mean_absolute_difference_as_percent_of_the_mean_size": 97.3, "mean_absolute_difference_in_changes_between_members_as_percent_of_their_mean_size": 300.0}}}, {"quantity": "the energy for the atom to leave with its ligands, in eV", "methods_and_checks": ["A model of a step in thermal atomic layer etching. Materials and reagents are varied systematically, so this pair needn't be a known or workable etch. Each value is the energy of its equation's right side less the left, so a large positive one is a very unfavourable step. What isn't in square brackets is a gas. Each gas is the one written molecule, though some would condense or form dimers, as those of Al and Ga do strongly. Plane-wave PAW DFT, with no zero-point terms. Learned potentials proposed the structures, r²SCAN+rVV10 converged them, and any other method is a single point on those. RPBE has no dispersion term, so can put a state that dispersion binds, as it does a large adsorbed molecule, far too high. This sort missed our check against the temperatures at which chlorosilanes and TiCl₄ begin to etch fluoride powders, which tests only an order. Over 17 cases, the energy of an atom's whole removal from one flat face in r²SCAN+rVV10 put 28 of 38 like pairs (74%) in the measured order, where the mark was 75% and chance gives 50%. Those cases rest on seven slabs, and no other ligand or sort of surface was tested. With two or more ligands on the atom, one search alone can miss a far lower form. "], "members": [{"member": "1", "note": "[In with 1 OH] → [vacancy] + InF₂(OH). With 1 OH, 1 OH lies under the surface, and no way there was calculated. So that state's energy isn't that of binding on top.", "r²SCAN+rVV10": 5.0, "HSE06-D3(BJ)": 4.56, "rev-vdW-DF2": 3.98, "RPBE": 2.44, "ωB97M-V": 4.85}, {"member": "2", "note": "[In with 2 OH] → [vacancy] + InF(OH)₂. With 2 OH, 1 OH lies under the surface, and no way there was calculated. So that state's energy isn't that of binding on top.", "r²SCAN+rVV10": 5.12, "HSE06-D3(BJ)": 4.68, "rev-vdW-DF2": 4.12, "RPBE": 2.45, "ωB97M-V": 4.98}, {"member": "3", "note": "[In with 3 OH] → [vacancy] + In(OH)₃. With 3 OH, 1 OH lies under the surface, and no way there was calculated. So that state's energy isn't that of binding on top.", "r²SCAN+rVV10": 5.38, "HSE06-D3(BJ)": 4.96, "rev-vdW-DF2": 4.41, "RPBE": 2.66, "ωB97M-V": 5.23}], "agreement": {"margin": 0.03, "all methods but RPBE": {"on_each_member's_sign": {"agree": 3, "disagree": 0}, "on_each_pair's_order": {"agree": 3, "disagree": 0}}, "all methods": {"on_each_member's_sign": {"agree": 3, "disagree": 0}, "on_each_pair's_order": {"agree": 2, "disagree": 0, "too_close_to_tell": 1}}, "HSE06-D3(BJ) against r²SCAN+rVV10": {"on_each_member's_sign": {"agree": 3, "disagree": 0}, "on_each_pair's_order": {"agree": 3, "disagree": 0}, "mean_difference": -0.433, "mean_absolute_difference_as_percent_of_the_mean_size": 8.4, "mean_absolute_difference_in_changes_between_members_as_percent_of_their_mean_size": 5.3}, "rev-vdW-DF2 against r²SCAN+rVV10": {"on_each_member's_sign": {"agree": 3, "disagree": 0}, "on_each_pair's_order": {"agree": 3, "disagree": 0}, "mean_difference": -0.997, "mean_absolute_difference_as_percent_of_the_mean_size": 19.3, "mean_absolute_difference_in_changes_between_members_as_percent_of_their_mean_size": 13.2}, "ωB97M-V against r²SCAN+rVV10": {"on_each_member's_sign": {"agree": 3, "disagree": 0}, "on_each_pair's_order": {"agree": 3, "disagree": 0}, "mean_difference": -0.147, "mean_absolute_difference_as_percent_of_the_mean_size": 2.8, "mean_absolute_difference_in_changes_between_members_as_percent_of_their_mean_size": 2.6}, "RPBE against r²SCAN+rVV10": {"on_each_member's_sign": {"agree": 3, "disagree": 0}, "on_each_pair's_order": {"agree": 2, "disagree": 0, "too_close_to_tell": 1}, "mean_difference": -2.65, "mean_absolute_difference_as_percent_of_the_mean_size": 51.3, "mean_absolute_difference_in_changes_between_members_as_percent_of_their_mean_size": 42.1}}}, {"quantity": "the energy of the whole removal from this site, in eV", "methods_and_checks": ["A model of a step in thermal atomic layer etching. Materials and reagents are varied systematically, so this pair needn't be a known or workable etch. Each value is the energy of its equation's right side less the left, so a large positive one is a very unfavourable step. What isn't in square brackets is a gas. Each gas is the one written molecule, though some would condense or form dimers, as those of Al and Ga do strongly. Plane-wave PAW DFT, with no zero-point terms. Learned potentials proposed the structures, r²SCAN+rVV10 converged them, and any other method is a single point on those. RPBE has no dispersion term, so can put a state that dispersion binds, as it does a large adsorbed molecule, far too high. This sort missed our check against the temperatures at which chlorosilanes and TiCl₄ begin to etch fluoride powders, which tests only an order. Over 17 cases, the energy of an atom's whole removal from one flat face in r²SCAN+rVV10 put 28 of 38 like pairs (74%) in the measured order, where the mark was 75% and chance gives 50%. Those cases rest on seven slabs, and no other ligand or sort of surface was tested. With two or more ligands on the atom, one search alone can miss a far lower form. "], "members": [{"member": "1", "note": "[surface] + H₂O → [vacancy] + InF₂(OH) + HF.", "r²SCAN+rVV10": 5.1, "HSE06-D3(BJ)": 4.62, "rev-vdW-DF2": 4.05, "RPBE": 2.73, "ωB97M-V": 4.91}, {"member": "2", "note": "[surface] + 2 H₂O → [vacancy] + InF(OH)₂ + 2 HF.", "r²SCAN+rVV10": 5.37, "HSE06-D3(BJ)": 4.87, "rev-vdW-DF2": 4.28, "RPBE": 3.01, "ωB97M-V": 5.17}, {"member": "3", "note": "[surface] + 3 H₂O → [vacancy] + In(OH)₃ + 3 HF.", "r²SCAN+rVV10": 5.75, "HSE06-D3(BJ)": 5.21, "rev-vdW-DF2": 4.63, "RPBE": 3.39, "ωB97M-V": 5.52}], "agreement": {"margin": 0.03, "all methods but RPBE": {"on_each_member's_sign": {"agree": 3, "disagree": 0}, "on_each_pair's_order": {"agree": 3, "disagree": 0}}, "all methods": {"on_each_member's_sign": {"agree": 3, "disagree": 0}, "on_each_pair's_order": {"agree": 3, "disagree": 0}}, "HSE06-D3(BJ) against r²SCAN+rVV10": {"on_each_member's_sign": {"agree": 3, "disagree": 0}, "on_each_pair's_order": {"agree": 3, "disagree": 0}, "mean_difference": -0.507, "mean_absolute_difference_as_percent_of_the_mean_size": 9.4, "mean_absolute_difference_in_changes_between_members_as_percent_of_their_mean_size": 9.2}, "rev-vdW-DF2 against r²SCAN+rVV10": {"on_each_member's_sign": {"agree": 3, "disagree": 0}, "on_each_pair's_order": {"agree": 3, "disagree": 0}, "mean_difference": -1.09, "mean_absolute_difference_as_percent_of_the_mean_size": 20.1, "mean_absolute_difference_in_changes_between_members_as_percent_of_their_mean_size": 10.8}, "ωB97M-V against r²SCAN+rVV10": {"on_each_member's_sign": {"agree": 3, "disagree": 0}, "on_each_pair's_order": {"agree": 3, "disagree": 0}, "mean_difference": -0.207, "mean_absolute_difference_as_percent_of_the_mean_size": 3.8, "mean_absolute_difference_in_changes_between_members_as_percent_of_their_mean_size": 6.2}, "RPBE against r²SCAN+rVV10": {"on_each_member's_sign": {"agree": 3, "disagree": 0}, "on_each_pair's_order": {"agree": 3, "disagree": 0}, "mean_difference": -2.36, "mean_absolute_difference_as_percent_of_the_mean_size": 43.7, "mean_absolute_difference_in_changes_between_members_as_percent_of_their_mean_size": 1.5}}}, {"quantity": "the energy of the whole removal from the bulk crystal, in eV", "methods_and_checks": ["A model of a step in thermal atomic layer etching. Materials and reagents are varied systematically, so this pair needn't be a known or workable etch. Each value is the energy of its equation's right side less the left, so a large positive one is a very unfavourable step. What isn't in square brackets is a gas. Each gas is the one written molecule, though some would condense or form dimers, as those of Al and Ga do strongly. Plane-wave PAW DFT, with no zero-point terms. Learned potentials proposed the structures, r²SCAN+rVV10 converged them, and any other method is a single point on those. RPBE has no dispersion term, so can put a state that dispersion binds, as it does a large adsorbed molecule, far too high. This sort missed our check against the temperatures at which chlorosilanes and TiCl₄ begin to etch fluoride powders, which tests only an order. Over 17 cases, the energy of an atom's whole removal from one flat face in r²SCAN+rVV10 put 28 of 38 like pairs (74%) in the measured order, where the mark was 75% and chance gives 50%. Those cases rest on seven slabs, and no other ligand or sort of surface was tested. With two or more ligands on the atom, one search alone can miss a far lower form. "], "members": [{"member": "1", "note": "[In's share of the crystal] + H₂O → InF₂(OH) + HF.", "r²SCAN+rVV10": 3.91, "HSE06-D3(BJ)": 3.54, "rev-vdW-DF2": 3.14, "RPBE": 2.18, "ωB97M-V": 3.74}, {"member": "2", "note": "[In's share of the crystal] + 2 H₂O → InF(OH)₂ + 2 HF.", "r²SCAN+rVV10": 4.18, "HSE06-D3(BJ)": 3.79, "rev-vdW-DF2": 3.37, "RPBE": 2.46, "ωB97M-V": 4.01}, {"member": "3", "note": "[In's share of the crystal] + 3 H₂O → In(OH)₃ + 3 HF.", "r²SCAN+rVV10": 4.56, "HSE06-D3(BJ)": 4.13, "rev-vdW-DF2": 3.72, "RPBE": 2.84, "ωB97M-V": 4.36}], "agreement": {"margin": 0.03, "all methods but RPBE": {"on_each_member's_sign": {"agree": 3, "disagree": 0}, "on_each_pair's_order": {"agree": 3, "disagree": 0}}, "all methods": {"on_each_member's_sign": {"agree": 3, "disagree": 0}, "on_each_pair's_order": {"agree": 3, "disagree": 0}}, "HSE06-D3(BJ) against r²SCAN+rVV10": {"on_each_member's_sign": {"agree": 3, "disagree": 0}, "on_each_pair's_order": {"agree": 3, "disagree": 0}, "mean_difference": -0.397, "mean_absolute_difference_as_percent_of_the_mean_size": 9.4, "mean_absolute_difference_in_changes_between_members_as_percent_of_their_mean_size": 9.2}, "rev-vdW-DF2 against r²SCAN+rVV10": {"on_each_member's_sign": {"agree": 3, "disagree": 0}, "on_each_pair's_order": {"agree": 3, "disagree": 0}, "mean_difference": -0.807, "mean_absolute_difference_as_percent_of_the_mean_size": 19.1, "mean_absolute_difference_in_changes_between_members_as_percent_of_their_mean_size": 10.8}, "ωB97M-V against r²SCAN+rVV10": {"on_each_member's_sign": {"agree": 3, "disagree": 0}, "on_each_pair's_order": {"agree": 3, "disagree": 0}, "mean_difference": -0.18, "mean_absolute_difference_as_percent_of_the_mean_size": 4.3, "mean_absolute_difference_in_changes_between_members_as_percent_of_their_mean_size": 4.6}, "RPBE against r²SCAN+rVV10": {"on_each_member's_sign": {"agree": 3, "disagree": 0}, "on_each_pair's_order": {"agree": 3, "disagree": 0}, "mean_difference": -1.72, "mean_absolute_difference_as_percent_of_the_mean_size": 40.9, "mean_absolute_difference_in_changes_between_members_as_percent_of_their_mean_size": 1.5}}}]}